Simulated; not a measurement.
{"formula": "SrFeIrO6", "space_group": "P312", "property": "a calculation that gave no result", "of": {"calculation": "the electrons' response", "settings": {"functional": "hse06"}}, "method": {"name": "the electrons' response in HSE06, for the crystal as relaxed in r²SCAN+U (U = 2.5 eV on Fe)", "program": "dft"}, "notes": ["The remaining notes are on the crystal's structure and ground state.", "With spin–orbit coupling a gap in r²SCAN+U is usually too narrow, so it needn't be nearer the real one than the gap without.", "The magnetic orders were compared without spin–orbit coupling, which is strong on Ir, and can change which is lowest.", "r²SCAN+U can choose the wrong magnetic order, or give one to a crystal that really has none."], "caution": "The crystal's structure or ground state is in some doubt; see the notes after the results.", "structure": {"cell": {"a": 5.121, "c": 5.391}, "sites": [["Sr", "1a", 0, 0, 0], ["Fe", "1d", "1/3", "2/3", 0.5], ["Ir", "1f", "2/3", "1/3", 0.5], ["O", "6l", 0.3757, 0.0045, 0.6978]], "relaxed_in": "r²SCAN+U (U = 2.5 eV on Fe)", "starting_structure": "a calculated one from the Alexandria database"}, "ground_state": {"method": "r²SCAN+U", "program": "dft", "energy_above_hull_meV_per_atom": 46, "magnetic_order": "antiferromagnetic", "kind_of_order_is_decided_in_this_method": false}, "notes_on_the_results": {"notes": ["The electrons settled in another magnetic state.", "The remaining notes are on the crystal's structure and ground state.", "The magnetic order is undecided, since the states that were compared may fill their orbitals differently.", "In its magnetic order, a distortion strains the crystal by up to 2.0% and shifts atoms by up to 0.09 Å, which is averaged out in the structure that is given.", "The crystal has moments on Ir, which has no U, and in our tests on such compounds the gap in r²SCAN+U was typically a third of HSE06's."]}, "run_times": {"this_calculation": ["HSE06 single point (18 atoms, 36 k-points, spin-polarised): 20 min on 16 vCPUs (AMD EPYC).", "HSE06 DFPT permittivity and Born charges with their ground state (18 atoms, 36 k-points, further k-points of its own for the field's response, spin-polarised): 6.4 min on 32 vCPUs (AMD EPYC).", "Together these used 8.9 vCPU-hours."]}}